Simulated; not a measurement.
{"formula": "PbSe", "space_group": "Fm-3m", "property": "a dopant's or impurity's charge states, levels and formation energy", "of": {"defect": "interstitial Ru"}, "series": ["Guests between the atoms in PbSe (Fm-3m)", "Ru between the atoms in different crystals"], "results": {"r²SCAN+rVV10": {"method": {"name": "r²SCAN+rVV10 supercell at one k-point, searched from several starting structures in PBEsol, corrected for its size, and set against HSE06's band edges, with the energies of the states that are stable or nearly so from a larger supercell of 128 atoms at four k-points", "program": "VASP 6.6.1 for the supercells and the alignment of the band edges, and our DFT code for the host's permittivities, gap in HSE06 and competing phases, with our own scripts for the search, the relaxations and the size correction", "known_error": "As it's run here, against 10 measured levels of interstitials (all in Si or Ge), this method was 0.08 eV off on average, or 7% of the gap (18% at worst), where guessing mid-gap is 27% off. Any that it didn't find in the gap (2) count as at its edge. That passed our mark. As it's run here, against 33 measured levels of 4d and 5d metals on a site (21 in Si or Ge), this method was 0.18 eV off on average, or 14% of the gap (35% at worst), and mostly too high, where guessing mid-gap is 26% off. Any that it didn't find in the gap (5) count as at its edge. That passed our mark. For impurities of all sorts it missed our pass mark in Ge, since it lacked over a fifth of the levels and it often mistook the change from one guest to another: 29 levels were 24% of the gap off on average, and mostly too high. The tests of the method as it's run here weren't blind: the calculation, and our rules for which values count, were refined after results on those cases had been seen, though nothing was fitted to them. Formation energies were checked only for 8 interstitial 3d metals in Si, and were 0.43 eV (16%) from measured ones on average, and mostly too low.", "formation_energies": "They are VASP's, all lowered by 0.06 eV, which is our DFT code's difference from it on single points at a charge of +1, each with its own elements. That is because VASP's PAW files here are lighter."}, "values": {"host_band_gap_in_HSE06_eV": 0.72, "stable_charges": [3, 2, 1, 0], "transition_levels": [{"charges": "+3/+2", "above_valence_band_eV": 0.08, "below_conduction_band_eV": 0.64}, {"charges": "+2/+1", "above_valence_band_eV": 0.21, "below_conduction_band_eV": 0.51}, {"charges": "+1/0", "above_valence_band_eV": 0.56, "below_conduction_band_eV": 0.16}], "formation_energy_with_fermi_level_at_valence_band_top_eV": {"+4": 2.48, "+3": 2.23, "+2": 2.31, "+1": 2.51, "0": 3.07, "-1": 3.83, "-2": 4.75}, "formation_energy_with_fermi_level_in_mid_gap_eV": 2.87, "growth_for_these_energies": {"favours_the_defect": "most", "chemical_potentials_from_elements_at_0_K_eV": {"Ru": 0.0}, "in_equilibrium_with": ["elemental Ru"]}, "unpaired_electrons": {"+3": null, "+2": null, "+1": null, "0": 2}, "capture_of_a_carrier": {"check_of_the_relaxation_energy": {"method": "r²SCAN+rVV10 in VASP, on its own structures, corrected for each cell's size", "in_the_first_supercell_at_one_k_point_eV": 0.29, "in_128_atoms_with_four_k_points_eV": 0.31}, "charge_before": 2, "captures": "electron", "zero_phonon_line_eV": 0.51, "relaxation_energy_eV": 0.29, "mean_phonon_energy_meV": 14, "huang_rhys_factor": 20.3, "classical_barrier_to_nonradiative_capture_eV": 0.04, "emission_peak_if_radiative_eV": null, "emission_width_at_300_K_eV": null}}, "bader_charges": {"method": "Bader's partition of r²SCAN+rVV10's density in our DFT code, on VASP's structures and spins, in units of e. They are usually much smaller than formal charges.", "by_the_cell's_charge": {"+3": {"guest": 0.34, "nearest_neighbours": [{"element": "Pb", "count": 2, "mean_charge": 0.91, "in_the_perfect_crystal": 0.96}, {"element": "Se", "count": 4, "mean_charge": -0.77, "in_the_perfect_crystal": -0.96}]}, "+2": {"guest": 0.27, "nearest_neighbours": [{"element": "Pb", "count": 3, "mean_charge": 0.92, "in_the_perfect_crystal": 0.96}, {"element": "Se", "count": 4, "mean_charge": -0.82, "in_the_perfect_crystal": -0.96}]}, "+1": {"guest": 0.21, "nearest_neighbours": [{"element": "Pb", "count": 3, "mean_charge": 0.89, "in_the_perfect_crystal": 0.96}, {"element": "Se", "count": 4, "mean_charge": -0.87, "in_the_perfect_crystal": -0.96}]}, "0": {"guest": 0.05, "nearest_neighbours": [{"element": "Pb", "count": 3, "mean_charge": 0.84, "in_the_perfect_crystal": 0.96}, {"element": "Se", "count": 4, "mean_charge": -0.88, "in_the_perfect_crystal": -0.96}]}}}, "second_code": {"method": "Our DFT code repeated the stable states in r²SCAN+rVV10 as single points on VASP's structures and spins, with its own PAW files and its own energies of the elements. It then searched each for a lower electronic state, with the spin free and the atoms held. The structures, the band edges, any change in a larger supercell and any hydrogen-like estimate are taken from the first calculation, so those aren't checked.", "levels_above_valence_band": {"(+3/+2)": {"VASP_eV": 0.08, "dft_eV": 0.07, "difference_as_percent_of_the_gap": -0.6}, "(+2/+1)": {"VASP_eV": 0.21, "dft_eV": 0.2, "difference_as_percent_of_the_gap": -1.4}, "(+1/0)": {"VASP_eV": 0.56, "dft_eV": 0.55, "difference_as_percent_of_the_gap": -0.8}}, "formation_energy_from_the_elements_in_mid_gap": {"VASP_eV": 2.93, "dft_eV": 2.87, "difference_as_percent": -2.1}, "search_by_charge": {"+3": "It found no state more than 0.05 eV lower.", "+2": "It found no state more than 0.05 eV lower.", "+1": "It found no state more than 0.05 eV lower.", "0": "It found no state more than 0.05 eV lower."}}}, "HSE06": {"method": {"name": "HSE06 supercell at one k-point, with the atoms relaxed from where r²SCAN+rVV10 left them after a search in PBEsol, and corrected for its size, with r²SCAN+rVV10's changes of energy in a larger supercell of 128 atoms at four k-points", "program": "Our DFT code, after the semilocal runs in VASP 6.6.1, with our own scripts for the search, the relaxations and the size correction", "known_error": "As it's run here, against 9 measured levels of interstitials (all in Si or Ge), this method was 0.13 eV off on average, or 12% of the gap (28% at worst), where guessing mid-gap is 26% off. Any that it didn't find in the gap (2) count as at its edge. That missed our pass mark, since it lacked over a fifth of the levels. It gave no value for 1 more. As it's run here, against 33 measured levels of 4d and 5d metals on a site (21 in Si or Ge), this method was 0.12 eV off on average, or 10% of the gap (32% at worst), and mostly too high, where guessing mid-gap is 26% off. Any that it didn't find in the gap (6) count as at its edge. That passed our mark. For impurities of all sorts it missed our pass mark in Ge, since it lacked over a fifth of the levels and it often mistook the change from one guest to another: 30 levels were 24% of the gap off on average, and mostly too high. The tests of the method as it's run here weren't blind: the calculation, and our rules for which values count, were refined after results on those cases had been seen, though nothing was fitted to them."}, "values": {"host_band_gap_eV": 0.72, "stable_charges": [3, 2, 1, 0], "transition_levels": [{"charges": "+3/+2", "above_valence_band_eV": 0.02, "below_conduction_band_eV": 0.7}, {"charges": "+2/+1", "above_valence_band_eV": 0.2, "below_conduction_band_eV": 0.52}, {"charges": "+1/0", "above_valence_band_eV": 0.68, "below_conduction_band_eV": 0.04}], "capture_of_a_carrier": {"check_of_the_relaxation_energy": {"method": "r²SCAN+rVV10 in VASP, on its own structures, corrected for each cell's size", "in_the_first_supercell_at_one_k_point_eV": 0.29, "in_128_atoms_with_four_k_points_eV": 0.31}, "charge_before": 2, "captures": "electron", "zero_phonon_line_eV": 0.52, "relaxation_energy_eV": 0.4, "mean_phonon_energy_meV": 15, "huang_rhys_factor": 27.8, "classical_barrier_to_nonradiative_capture_eV": 0.01, "emission_peak_if_radiative_eV": null, "emission_width_at_300_K_eV": null}}}, "DD-RSH-CAM": {"method": {"name": "DD-RSH-CAM supercell at one k-point, with the atoms relaxed from where r²SCAN+rVV10 left them after a search in PBEsol, and corrected for its size, with r²SCAN+rVV10's changes of energy in a larger supercell of 128 atoms at four k-points", "program": "Our DFT code, after the semilocal runs in VASP 6.6.1, with our own scripts for the search, the relaxations and the size correction", "known_error": "As it's run here, against 9 measured levels of interstitials (all in Si or Ge), this method was 0.23 eV off on average, or 20% of the gap (54% at worst), and mostly too high, where guessing mid-gap is 26% off. Any that it didn't find in the gap (2) count as at its edge. That missed our pass mark, since it lacked over a fifth of the levels. It gave no value for 1 more. As it's run here, against 31 measured levels of 4d and 5d metals on a site (21 in Si or Ge), this method was 0.17 eV off on average, or 13% of the gap (32% at worst), and mostly too high, where guessing mid-gap is 25% off. Any that it didn't find in the gap (6) count as at its edge. That passed our mark. It gave no value for 2 more. For impurities of all sorts it missed our pass mark in Ge, since it lacked over a fifth of the levels and it often mistook the change from one guest to another: 30 levels were 23% of the gap off on average, and mostly too high. The tests of the method as it's run here weren't blind: the calculation, and our rules for which values count, were refined after results on those cases had been seen, though nothing was fitted to them."}, "values": {"host_band_gap_eV": 0.54, "stable_charges": [1, 0], "further_charges_may_be_stable": true, "transition_levels": [{"charges": "+1/0", "above_valence_band_eV": null, "below_conduction_band_eV": null}]}}}, "agreement": "The functionals r²SCAN+rVV10, HSE06 and DD-RSH-CAM agree that this defect can turn positive (a donor level), but not on its charges: in r²SCAN+rVV10 and HSE06 it is stable at a charge of +3, +2, +1 and 0; in DD-RSH-CAM at +1 and 0. A level counts here however deep it is, and needn't dope the crystal. Further charges may be stable in DD-RSH-CAM. Of the levels that can be compared, (+1/0) differs most: r²SCAN+rVV10 and HSE06 put it 78% and 94% of the way up their gaps, and differ by 16% of the gap. Levels that aren't settled in DD-RSH-CAM are left out of this comparison, and may differ more. These results aren't independent: the hybrids start from r²SCAN+rVV10's structures and spins, or from each other's, and try no other charge, and r²SCAN+rVV10 takes HSE06's band edges.", "formation_energy_from_the_elements_in_mid_gap": {"about": "The guest comes from its element at 0 K, and any atom that it replaces returns to its own, so no compound limits their chemical potentials. The Fermi level is in the middle of HSE06's gap, and each method has its own lowest charge there. The elements have r²SCAN's structures and magnetic orders in each method, but for weak moments and moves worth under 0.05 eV, and any change that r²SCAN found in a larger supercell is added in each. Unless it's noted otherwise, the r²SCAN and rev-vdW-DF2 values are VASP's, shifted by our DFT code's difference from it on single points in r²SCAN. The HSE06 value comes from the same code and supercells as its levels, with no dispersion forces. The rev-vdW-DF2 value comes from single points in VASP on r²SCAN's structures and spins, at each charge within 0.5 eV of the lowest in r²SCAN. HSE06's and rev-vdW-DF2's formation energies haven't been checked against measurements. HSE06's value rests on elemental Ru, and a hybrid is poorly suited to a metal with partly filled d bands.", "r²SCAN+rVV10": {"program": "VASP, shifted towards our DFT code", "charge": 1, "energy_eV": 2.87}, "HSE06": {"program": "our DFT code", "charge": 1, "energy_eV": 2.29, "by_charge_with_fermi_level_at_valence_band_top_eV": {"+3": 1.72, "+2": 1.74, "+1": 1.94, "0": 2.61}}, "rev-vdW-DF2": {"program": "VASP, shifted towards our DFT code", "charge": 1, "energy_eV": 3.14}, "agreement": {"on_the_sign": "they agree", "spread_eV": 0.85, "spread_as_percent_of_the_mean_size": 31}}, "explaining_quantities": {"about": "These are for the first supercell, and the charges that came out stable, except those whose energy is only an estimate. Each functional relaxes from the last one's structure, and stops once it's predicted to gain under 8 meV more (16 in r²SCAN, after its first step), so distances may be a few hundredths of an Å off its own minimum, or still the last one's. One k-point can split bonds that should be equal, by as much as 6% for a soft centre in a narrow gap, and so a splitting of that size doesn't show a real distortion. A guest's move off its site may be false too. Orbitals are Kohn–Sham ones at the supercell's one k-point, which misses the band edges, and count from that functional's own valence-band top with no correction for the cell's charge, so they aren't transition levels. The nearest atoms needn't all be bonded.", "host_band_edges_on_r²SCAN+rVV10's_structure_with_the_mean_potentials_aligned": {"r²SCAN+rVV10": {"valence_band_top_eV": 0.0, "conduction_band_bottom_eV": 0.57}, "HSE06": {"valence_band_top_eV": -0.12, "conduction_band_bottom_eV": 0.6}}, "host_static_permittivity_in_r²SCAN_principal_values": [215.4, 215.4, 215.4], "r²SCAN+rVV10": {"moments_and_shares": "within VASP's atomic spheres", "by_charge": {"+3": {"is_settled": false, "nearest_atoms_Å": {"Se": [2.5, 2.51, 2.57, 2.57], "Pb": [2.78, 2.78]}, "largest_move_of_a_host_atom_Å": 0.38, "the_cell's_moment_μB": 1, "moment_on_the_guest_μB": 0.7, "highest_filled_orbital": {"eV": -0.19, "percent_on_the_guest": 45}, "lowest_empty_orbital": {"eV": 0.3, "percent_on_the_guest": 43}}, "+2": {"is_settled": false, "nearest_atoms_Å": {"Se": [2.54, 2.55, 2.56, 2.67], "Pb": [2.65, 3.08, 3.09, 3.11]}, "largest_move_of_a_host_atom_Å": 0.44, "the_cell's_moment_μB": 2, "moment_on_the_guest_μB": 1.32, "highest_filled_orbital": {"eV": -0.22, "percent_on_the_guest": 53}, "lowest_empty_orbital": {"eV": 0.45, "percent_on_the_guest": 38}}, "+1": {"is_settled": false, "nearest_atoms_Å": {"Se": [2.54, 2.62, 2.68, 2.77], "Pb": [2.78, 2.89, 2.94, 3.14]}, "largest_move_of_a_host_atom_Å": 0.34, "the_cell's_moment_μB": 3, "moment_on_the_guest_μB": 1.86, "highest_filled_orbital": {"eV": -0.01, "percent_on_the_guest": 33}, "lowest_empty_orbital": {"eV": 0.55, "percent_on_the_guest": 51}}, "0": {"nearest_atoms_Å": {"Se": [2.48, 2.7, 2.74, 2.88], "Pb": [2.75, 2.81, 2.84]}, "largest_move_of_a_host_atom_Å": 0.37, "the_cell's_moment_μB": 2, "moment_on_the_guest_μB": 1.35, "highest_filled_orbital": {"eV": 0.14, "percent_on_the_guest": 53}, "lowest_empty_orbital": {"eV": 0.84, "percent_on_the_guest": 36}}}}, "HSE06": {"moments_and_shares": "Hirshfeld's and Voronoi's, in our DFT code", "by_charge": {"+3": {"nearest_atoms_Å": {"Se": [2.49, 2.49, 2.54, 2.54], "Pb": [2.74, 2.74]}, "largest_move_of_a_host_atom_Å": 0.41, "the_cell's_moment_μB": 1, "moment_on_the_guest_μB": 0.71, "highest_filled_orbital": {"eV": -0.41, "percent_on_the_guest": 4}, "lowest_empty_orbital": {"eV": 0.66, "percent_on_the_guest": 28}}, "+2": {"nearest_atoms_Å": {"Se": [2.52, 2.53, 2.57, 2.63], "Pb": [2.63, 3.09, 3.1, 3.11]}, "largest_move_of_a_host_atom_Å": 0.48, "the_cell's_moment_μB": 2, "moment_on_the_guest_μB": 1.35, "highest_filled_orbital": {"eV": -0.42, "percent_on_the_guest": 5}, "lowest_empty_orbital": {"eV": 0.87, "percent_on_the_guest": 25}}, "+1": {"nearest_atoms_Å": {"Se": [2.57, 2.62, 2.66, 2.73], "Pb": [2.81, 2.91, 2.94, 3.08]}, "largest_move_of_a_host_atom_Å": 0.33, "the_cell's_moment_μB": 3, "moment_on_the_guest_μB": 1.9, "highest_filled_orbital": {"eV": -0.11, "percent_on_the_guest": 18}, "lowest_empty_orbital": {"eV": 0.94, "percent_on_the_guest": 14}}, "0": {"nearest_atoms_Å": {"Se": [2.46, 2.68, 2.75, 2.86], "Pb": [2.74, 2.79, 2.82]}, "largest_move_of_a_host_atom_Å": 0.33, "the_cell's_moment_μB": 2, "moment_on_the_guest_μB": 1.36, "highest_filled_orbital": {"eV": 0.09, "percent_on_the_guest": 36}, "lowest_empty_orbital": {"eV": 1.09, "percent_on_the_guest": 7}}}}, "DD-RSH-CAM": {"moments_and_shares": "Hirshfeld's and Voronoi's, in our DFT code", "by_charge": {"+1": {"is_settled": false, "nearest_atoms_Å": {"Se": [2.63, 2.67, 2.69, 2.71], "Pb": [2.87, 2.92, 2.92, 3.01]}, "largest_move_of_a_host_atom_Å": 0.3, "the_cell's_moment_μB": 3, "moment_on_the_guest_μB": 2.08, "highest_filled_orbital": {"eV": -0.28, "percent_on_the_guest": 10}, "lowest_empty_orbital": {"eV": 0.81, "percent_on_the_guest": 6}}}}}, "structure": {"host": {"relaxed_in": "r²SCAN+rVV10", "relaxed_by": "our DFT code", "cell": {"a": 6.141}, "sites": [["Pb", "4a", 0, 0, 0], ["Se", "4b", 0.5, 0.5, 0.5]], "starting_structure": "a measured one from the Crystallography Open Database"}, "defect_in_r²SCAN+rVV10": {"supercell_vectors_Å": [[9.211, 0.0, -9.211], [0.0, 9.211, -9.211], [9.211, 9.211, 0.0]], "the_16_nearest_atoms_from_the_guest_by_charge_Å": {"+3, not settled": [["Se", 1.67, -0.85, 1.67], ["Se", -1.67, -0.85, -1.67], ["Se", 1.31, 1.78, -1.31], ["Se", -1.3, 1.78, 1.31], ["Pb", 1.69, -1.38, -1.72], ["Pb", -1.72, -1.38, 1.69], ["Pb", 1.71, 2.21, 1.71], ["Pb", -1.74, 2.19, -1.73], ["Se", -1.47, -4.2, 1.49], ["Se", 1.49, -4.2, -1.47], ["Pb", 1.58, -4.15, 1.59], ["Pb", -1.64, -4.16, -1.64], ["Se", 4.48, -1.09, -1.53], ["Se", -1.53, -1.09, 4.48], ["Se", 1.54, -1.09, -4.49], ["Se", -4.49, -1.08, 1.54]], "+2, not settled": [["Se", 1.85, -1.19, 1.26], ["Se", -1.22, -1.25, -1.86], ["Se", -1.21, 1.87, 1.27], ["Pb", -1.54, -1.55, 1.5], ["Se", 1.59, 1.46, -1.57], ["Pb", 1.95, 1.94, 1.38], ["Pb", -1.43, 1.87, -1.99], ["Pb", 1.88, -1.52, -1.96], ["Se", -1.24, -4.3, 1.29], ["Se", -1.26, -1.32, 4.29], ["Se", -4.3, -1.31, 1.31], ["Pb", -1.32, 1.75, 4.28], ["Pb", -4.34, 1.77, 1.27], ["Pb", 1.79, -1.36, 4.32], ["Pb", 1.79, -4.36, 1.24], ["Pb", -4.38, -1.38, -1.85]], "+1, not settled": [["Se", -1.3, 1.63, 1.45], ["Se", -1.2, -1.59, -1.71], ["Se", 1.79, -1.5, 1.32], ["Se", 1.76, 1.37, -1.64], ["Pb", -1.5, -1.78, 1.52], ["Pb", -1.45, 1.63, -1.89], ["Pb", 1.93, 1.68, 1.46], ["Pb", 1.86, -1.71, -1.87], ["Pb", -4.37, 1.51, 1.34], ["Pb", -1.33, 1.49, 4.41], ["Se", -4.39, -1.55, 1.38], ["Se", -1.25, -1.56, 4.46], ["Se", -4.37, 1.48, -1.67], ["Pb", 1.76, -1.6, 4.37], ["Pb", -1.35, 4.6, 1.32], ["Pb", -4.38, -1.61, -1.76]], "0": [["Se", -1.15, 1.49, 1.62], ["Se", -1.06, -1.84, -1.66], ["Se", 1.91, 1.16, -1.59], ["Pb", -1.43, 1.43, -1.86], ["Pb", -1.32, -1.94, 1.54], ["Pb", 1.99, 1.39, 1.49], ["Se", 1.9, -1.68, 1.37], ["Pb", 1.93, -1.86, -1.71], ["Pb", -4.28, 1.29, 1.39], ["Se", -4.32, 1.26, -1.59], ["Se", -1.12, 4.37, -1.61], ["Pb", -1.22, 4.44, 1.37], ["Se", -4.28, -1.76, 1.45], ["Pb", -1.21, 1.27, 4.54], ["Pb", -4.26, -1.83, -1.68], ["Pb", 1.85, 4.29, -1.68]]}}}, "notes": {"on all the methods": ["Charges from +4 to −2 were calculated, in a supercell of 54 atoms whose images lie 13.0 Å apart. There, at one mean-value k-point, away from Γ, VASP relaxed 201 defect structures with PBEsol, and then, with r²SCAN+rVV10, the best at each charge that the defect held. A relaxation stops, often at its first step in the second functional, once it is predicted to gain under 4 meV more in the first or 8 meV in the second (16 after its first step), and that gain is counted. One that runs out of steps may have up to 50 meV left. The size correction (after Kumagai and Oba) uses a static permittivity of over 200. Of the structures in PBEsol, 160 began from random places, at charges of +4, +3, +2, +1, 0, −1 and −2, and one of these came to no usable end. An earlier best structure at each such charge was also relaxed further in PBEsol, towards a tolerance of 0.2 meV. Where PBEsol left other forms near the best there, the lowest few were relaxed in r²SCAN+rVV10 too. Last, nine in PBEsol began from the best structure of a nearby charge. That stage found no clearly lower state that is counted. Since the first supercell's size can decide between close structures, nine more of them, at charges of +4, +3, +1, 0, −1 and −2, were relaxed in r²SCAN+rVV10 in a larger one too. Of those, one gave no usable energy. No clearly lower state came of that.", "Only its likeliest places and some random ones were calculated, so a lower one may have been missed.", "A guest that takes a host atom's site, and leaves that atom between the others, can count as this defect too, but the search often misses such forms. The values aren't compared with those of the two as separate defects, which may cost less.", "Only the nearest neighbours are listed, so longer bonds may be left out.", "Every value leaves out spin–orbit coupling, which in r²SCAN+rVV10 narrows the host's gap by 0.54 eV (95%).", "The host was relaxed with its symmetry kept. On a coarser k-mesh that both codes took, VASP's gap with the supercell's PAW files differs from our DFT code's in HSE06 by +0.020 eV (+2.7%), and in DD-RSH-CAM by +0.061 eV (+11.4%). The conduction-band bottom is set by our DFT code's gap, so depths below it from VASP's cells would change by as much against VASP's own.", "DD-RSH-CAM's share of exact exchange comes from the electronic permittivity in r²SCAN, and wasn't made self-consistent. Fitted to the screening in the random-phase approximation on r²SCAN's bands, its inverse range is 1.19 Å⁻¹.", "Spin–orbit coupling closes the host's gap in r²SCAN, or nearly does, and may invert its bands, so that gap's change may understate how far the edges move.", "The search can still miss a lower structure. In 91 settled defects of a random sample, twelve further random starting structures at each charge that they held lowered the least energy at some Fermi level by over 0.1 eV in 11, in r²SCAN's first supercell. The median of those falls was 0.4 eV (17% of the gap), and the largest 1.9 eV. Counting unstable charges too, 27 of 424 states fell by over 0.1 eV. This record's search had one more round than was tested there, and how often that still misses a structure wasn't measured.", "To scale any error here, 0.1 eV is 14% of this crystal's gap in HSE06. The tests and other runs of ours that the methods' notes cite mostly used earlier builds of the programs."], "on r²SCAN+rVV10": ["Aligned by the mean electrostatic potential, HSE06's valence-band top lies 0.12 eV below r²SCAN+rVV10's, and its conduction-band bottom 0.03 eV above r²SCAN+rVV10's, whose gap is 0.57 eV with the supercell's settings. Unless it is said below, a deep level stays put while those edges move, so its depth changes by that edge's shift.", "With r²SCAN+rVV10, VASP also relaxed the states that are stable or nearly so in a larger supercell, of 128 atoms whose images lie 17.4 Å apart, and corrected them likewise. That changed their energies by +0.43 eV at +4, +0.24 eV at +3, +0.10 eV at +2, −0.02 eV at +1, +0.09 eV at 0, +0.25 eV at −1 and +0.26 eV at −2. In that cell they and the perfect crystal were last relaxed with four k-points in place of one, which by itself changed their energies by up to 0.07 eV. But at +4 the run with four can't be used, as it didn't finish, moved the far atoms too or brought one of the defect's levels into a band. So the energy there is less sure, and takes that change from the nearest charge that has its own. The results include those changes, while the structures and the relaxation that follows a capture are the first cell's. Any other charge takes the change of the nearest one that was repeated. Counting from the valence-band top, the first cell alone gave (+3/+2) at 0.21 eV; (+2/+1) at 0.33 eV; (+1/0) at 0.45 eV; (0/−1) at 0.60 eV. A still larger cell might move (+3/+2), (+2/+1) and (+1/0) by up to as much again, either way.", "No negative state was found to be stable in the gap (though the crossing (0/−1) lies only 0.04 eV inside the conduction band).", "At a charge of +2, with two unpaired electrons and 76% of the atoms' spin on one Ru, it has 4 Se at 2.54 to 2.67 Å and 3 Pb at 2.65 to 3.09 Å. At a charge of +1, with three unpaired electrons and 73% of the atoms' spin on one Ru, it has 4 Se at 2.54 to 2.77 Å and 3 Pb at 2.78 to 2.94 Å. At a charge of +3, with one unpaired electron and 76% of the atoms' spin on one Ru, it has 4 Se at 2.50 to 2.57 Å and 2 Pb at 2.78 Å. At a charge of 0, with two unpaired electrons and 76% of the atoms' spin on one Ru, it has 4 Se at 2.48 to 2.88 Å and 3 Pb at 2.75 to 2.84 Å.", "At a charge of −2 it or the atoms near it can rearrange, but the best such structure that was found misses being stable by 0.24 eV where it comes nearest: it has 3 Se at 2.52 to 2.64 Å and 4 Pb at 2.61 to 2.95 Å, and one Pb atom has moved 0.7 Å away from it.", "At a charge of +2 the defect can capture an electron from the conduction-band bottom, which frees 0.51 eV. The atoms then move, by 5.5 amu^½ Å in mass-weighted distance, and give 0.29 eV to phonons, so the emission peaks at 0.22 eV. Of that relaxation, 0.06 eV is the correction for the cell's size, mostly for the ions' polarisation beyond it. The motion and its forces are only those within the cell. By the forces that set off that motion, the phonons' mean energy is 14 meV, and so the Huang–Rhys factor is 20. That makes the band 0.15 eV wide at half its height in the cold, and 0.29 eV at 300 K. The two states' parabolas cross 0.04 eV up, which is the classical barrier to capture without light. Any error in HSE06's gap passes into these energies. Stiff modes rule the phonons' mean energy, so the Huang–Rhys factor is a lower bound. This isn't the light of a transition within Ru's own d or f shells, which wasn't calculated. By these energies so much of what the capture frees goes to phonons that it would hardly give light, so its peak and width are only for information. In our tests of an earlier version of this method in GaN, emission peaks were 0.15 to 0.9 eV too low, or 4 to 26% of its gap.", "Where Ru has a partly filled d or f shell, its levels are less sure, since r²SCAN misplaces such a shell. The spin isn't settled, since in the first supercell, with three unpaired electrons the charge of +3 lies only about 0.08 eV higher than with one; and with no unpaired electrons the charge of +2 lies only about 0.06 eV higher than with two; and with one unpaired electron the charge of +1 lies only about 0.04 eV higher than with three. That near the valence-band top, and at so high a charge, (+3/+2) and (+2/+1) may not lie in the gap at all, given the error of the correction for the cell's size.", "At a charge of +4, where it isn't stable, the last carriers may be the band's own, which only so small a cell holds near the defect. The level (+3/+2) lies inside r²SCAN's own valence band, and would leave the gap if it moved with that edge to HSE06's. The charge +2 is stable by only 0.06 eV, which is within this method's error, so it may not be stable at all.", "The chemical potentials rest on energies at 0 K in r²SCAN+rVV10, by our DFT code, of the elements, the host and any competing phases, each relaxed within its symmetry and searched for lower magnetic states in small cells. Those phases were picked from lists of known and predicted crystals by earlier calculations and learned potentials' estimates, so one may have been missed. Unmeasured cells that seem to be only the host with a little of the guest weren't counted."], "on HSE06": ["Our DFT code then relaxed the perfect cell and ten of the defect's structures in HSE06, on the same lattice but without dispersion forces. The perfect cell's atoms hardly moved. The valence-band top is the perfect cell's highest level, moved by HSE06's step from its k-point to the true top, and the gap of 0.7 eV is HSE06's by our DFT code.", "At each structure's end our DFT code searched for a lower electronic state, with the net spin free. The atoms were held in that search, so it can miss a state that is lower only once they have moved. For the states that count it found none more than 0.03 eV lower.", "With r²SCAN+rVV10, VASP also relaxed the states that are stable or nearly so in a larger supercell, of 128 atoms whose images lie 17.4 Å apart, and corrected them likewise. That changed their energies by +0.43 eV at +4, +0.24 eV at +3, +0.10 eV at +2, −0.02 eV at +1, +0.09 eV at 0, +0.25 eV at −1 and +0.26 eV at −2. In that cell they and the perfect crystal were last relaxed with four k-points in place of one, which by itself changed their energies by up to 0.07 eV. But at +4 the run with four can't be used, as it didn't finish, moved the far atoms too or brought one of the defect's levels into a band. So the energy there is less sure, and takes that change from the nearest charge that has its own. HSE06 wasn't run in that cell, and its energies at those charges are given the same changes. A still larger cell might move a level by up to as much again, either way. Any other charge takes the change of the nearest one that was repeated.", "As the Fermi level rises through the gap, the defect's charge goes from +3 to +2, then +1, then 0. (+3/+2) lies 0.02 eV above the valence-band top and 0.70 eV below the conduction-band bottom. (+2/+1) lies 0.20 eV above the valence-band top and 0.52 eV below the conduction-band bottom. (+1/0) lies 0.68 eV above the valence-band top and 0.04 eV below the conduction-band bottom. No negative state was found to be stable in the gap (though the crossing (0/−1) lies only 0.15 eV inside the conduction band).", "Counting from the valence-band top, the study from r²SCAN+rVV10's energies, in the same gap, has (+3/+2) at 0.08 eV; (+2/+1) at 0.21 eV; (+1/0) at 0.56 eV.", "At a charge of +2, with two unpaired electrons and 66% of the atoms' spin on one Ru, it has 4 Se at 2.52 to 2.63 Å and 1 Pb at 2.63 Å. At a charge of +3, with one unpaired electron and 68% of the atoms' spin on one Ru, it has 4 Se at 2.49 to 2.54 Å and 2 Pb at 2.74 Å. At a charge of +1, with three unpaired electrons and 63% of the atoms' spin on one Ru, it has 4 Se at 2.57 to 2.73 Å and 4 Pb at 2.81 to 3.08 Å. At a charge of 0, with two unpaired electrons and 67% of the atoms' spin on one Ru, it has 4 Se at 2.46 to 2.86 Å and 3 Pb at 2.74 to 2.82 Å.", "At a charge of −2 it can rearrange, but the best such structure that was found misses being stable by 0.47 eV where it comes nearest: it has 3 Se at 2.50 to 2.61 Å and 4 Pb at 2.59 to 2.91 Å.", "The defect's own relaxation in HSE06 gained 0.03 eV at +4, 0.03 eV at +3, 0.02 eV at +2, 0.02 eV at +1, 0.03 eV at 0, 0.03 eV at −1 and 0.03 eV at −2.", "At a charge of +2 the defect can capture an electron from the conduction-band bottom, which frees 0.52 eV. The atoms then move, by 6.1 amu^½ Å in mass-weighted distance, and give 0.40 eV to phonons, so the emission peaks at 0.12 eV. Of that relaxation, 0.07 eV is the correction for the cell's size, mostly for the ions' polarisation beyond it. The motion and its forces are only those within the cell. By the forces that set off that motion, the phonons' mean energy is 15 meV, and so the Huang–Rhys factor is 28. That makes the band 0.18 eV wide at half its height in the cold, and 0.34 eV at 300 K. The two states' parabolas cross 0.01 eV up, which is the classical barrier to capture without light. Any error in HSE06's gap passes into these energies. Stiff modes rule the phonons' mean energy, so the Huang–Rhys factor is a lower bound. This isn't the light of a transition within Ru's own d or f shells, which wasn't calculated. By these energies so much of what the capture frees goes to phonons that it would hardly give light, so its peak and width are only for information. This hybrid's light, as it's calculated here, wasn't checked against measurement.", "Where Ru has a partly filled d or f shell, its levels are less sure, since its starting structures and spins come from semilocal functionals, and a hybrid too can misplace such a shell. That near the valence-band top, and at so high a charge, (+3/+2) and (+2/+1) may not lie in the gap at all, given the error of the correction for the cell's size.", "The charge +2 is stable by only 0.09 eV, which is within this method's error, so it may not be stable at all."], "on DD-RSH-CAM": ["Our DFT code then relaxed the perfect cell and ten of the defect's structures in DD-RSH-CAM, on the same lattice but without dispersion forces. The perfect cell's atoms hardly moved. The valence-band top is the perfect cell's highest level, moved by DD-RSH-CAM's step from its k-point to the true top, and the gap of 0.5 eV is DD-RSH-CAM's by our DFT code. DD-RSH-CAM's share of exact exchange falls from 100% at short range to 6% at long range, which is the inverse of the crystal's electronic permittivity, and is half way between at 0.4 Å.", "At each structure's end our DFT code searched for a lower electronic state, with the net spin free. The atoms were held in that search, so it can miss a state that is lower only once they have moved. At a charge of −2 it found a state 0.09 eV lower, with a net moment of 0.0 μB, which isn't counted, since a carrier is in a band or a wide orbital there, which gains too much by exchange with itself in so small a cell.", "With r²SCAN+rVV10, VASP also relaxed the states that are stable or nearly so in a larger supercell, of 128 atoms whose images lie 17.4 Å apart, and corrected them likewise. That changed their energies by +0.43 eV at +4, +0.24 eV at +3, +0.10 eV at +2, −0.02 eV at +1, +0.09 eV at 0, +0.25 eV at −1 and +0.26 eV at −2. In that cell they and the perfect crystal were last relaxed with four k-points in place of one, which by itself changed their energies by up to 0.07 eV. But at +4 the run with four can't be used, as it didn't finish, moved the far atoms too or brought one of the defect's levels into a band. So the energy there is less sure, and takes that change from the nearest charge that has its own. DD-RSH-CAM wasn't run in that cell, and its energies at those charges are given the same changes. A still larger cell might move a level by up to as much again, either way. Any other charge takes the change of the nearest one that was repeated.", "As the Fermi level rises through the gap, the defect's charge goes from +1 to 0. (+1/0) isn't settled: at a charge of 0, a further electron may well be held like the one before it, but this method can't show by how much. It isn't known whether the defect can turn negative.", "Counting from the valence-band top, the study from r²SCAN+rVV10's energies, in HSE06's gap of 0.7 eV, has (+3/+2) at 0.08 eV; (+2/+1) at 0.21 eV; (+1/0) at 0.56 eV. That puts (+3/+2) 0.64 eV, (+2/+1) 0.51 eV and (+1/0) 0.16 eV below HSE06's conduction-band bottom.", "At a charge of +1, with three unpaired electrons and 69% of the atoms' spin on one Ru, it has 4 Se at 2.63 to 2.71 Å and 4 Pb at 2.87 to 3.01 Å.", "The defect's own relaxation in DD-RSH-CAM gained 0.02 eV at +4, 0.02 eV at +3, 0.02 eV at +2, 0.05 eV at +1, 0.03 eV at 0, 0.03 eV at −1 and 0.03 eV at −2.", "Where Ru has a partly filled d or f shell, its levels are less sure, since its starting structures and spins come from semilocal functionals, and a hybrid too can misplace such a shell.", "These further numbers aren't settled. By DD-RSH-CAM's own states, at +4, +3, +2, +1, 0, −1 and −2, (+1/0) lies 0.17 eV inside the conduction band."]}, "run_times": ["HSE06 single point, with a search for lower states, in our DFT code, 2 runs (54 to 55 atoms): 352 to 1,422 s each on 8 vCPUs (AMD EPYC, Intel Xeon).", "HSE06 relaxation, with a search for lower states, in our DFT code, 11 runs (54 to 55 atoms): 225 to 3,453 s each on 8 vCPUs (AMD EPYC, Intel Xeon).", "HSE06 band edges of the host in our DFT code (2 atoms): 8 s on 16 vCPUs (AMD EPYC).", "DD-RSH-CAM single point, with a search for lower states, in our DFT code (54 atoms): 662 s on 8 vCPUs (Intel Xeon).", "DD-RSH-CAM relaxation, with a search for lower states, in our DFT code, 11 runs (54 to 55 atoms): 717 to 5,205 s each on 8 vCPUs (AMD EPYC, Intel Xeon).", "DD-RSH-CAM band edges of the host in our DFT code (2 atoms): 8 s on 16 vCPUs (AMD EPYC).", "HSE06 single point of a reference in our DFT code (2 atoms): 35 s on 8 vCPUs (AMD EPYC).", "r²SCAN+rVV10 single point, with a search for lower states, in our DFT code, 5 runs (54 to 55 atoms): 60 to 345 s each on 8 vCPUs (AMD EPYC, Intel Xeon).", "r²SCAN+rVV10 single point of a reference in our DFT code (2 atoms): 4 s on 8 vCPUs (AMD EPYC)."]}